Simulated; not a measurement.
{"formula": "Ca5Se4S", "space_group": "Immm", "property": "surface energy and band edges", "of": {"face": "(0 0 1)", "terminations": ["half a plane of CaSe, with CaS at 2.02 Å beneath it as cut", "half a plane of CaSe, with CaSe at 2.11 Å, CaSe at 4.20 Å and CaSe at 6.31 Å beneath it as cut"]}, "method": {"name": "r²SCAN+rVV10 on a slab, with HSE06 for the band edges that are marked so", "program": "dft", "known_error": "In our tests on ten faces, ionisation energies were on average 0.4 eV off in HSE06 and 0.8 in r²SCAN, and up to 1.1 and 1.7 too low (MgO), and seven faces' affinities 0.3 and 0.4 eV off on average, and up to 0.9 and 1.2; the surface energy is untested."}, "notes": ["The cut leaves half of one plane on each side, and a face that ends in a whole plane can have very different values.", "The cut breaks 12.3 Ca–Se (2.92 to 2.97 Å) and 4.1 Ca–S (2.87 Å) bonds per nm², for the two new faces together.", "The slab's two sides differ, so its energy and stress are their means, and any pair of numbers is in the order of the terminations.", "The slab is bare and stoichiometric. A learned potential (PET-OMat) chose its cut and starting positions, from which r²SCAN+rVV10 relaxed it, with its middle held. A reconstruction may have been missed.", "The remaining notes are on the crystal's structure and ground state.", "The gap in r²SCAN+rVV10 is typically 20 to 30% too narrow, by our tests."], "values": {"mean_surface_energy_J_per_m2": 0.86, "ionisation_energy_eV": [5.03, 5.04], "electron_affinity_eV": [2.57, 2.58], "ionisation_energy_hse06_eV": [5.29, 5.3], "electron_affinity_hse06_eV": [2.3, 2.31], "mean_tensile_surface_stress_averaged_over_directions_N_per_m": 0.5, "outer_atoms_move_out_from_slab_middle_A": [{"Se": 0.02, "Ca": -0.24}, {"Se": 0.01, "Ca": -0.28}]}, "structure": {"cell": {"a": 4.141, "b": 5.866, "c": 20.731}, "sites": [["Ca", "2a", 0, 0, 0], ["Ca", "4i", 0, 0, 0.2008], ["Ca", "4i", 0, 0, 0.4041], ["Se", "4j", 0.5, 0, 0.0995], ["Se", "4j", 0.5, 0, 0.3017], ["S", "2d", 0.5, 0, 0.5]], "relaxed_in": "r²SCAN+rVV10", "starting_structure": "a calculated one from the Alexandria database", "slab": {"atoms": 60, "thickness_A": 31.1, "surface_cell": {"a": 5.87, "b": 8.28, "gamma": 90.0}}}, "ground_state": {"method": "r²SCAN+rVV10", "program": "dft", "energy_above_hull_meV_per_atom": 6, "magnetic_order": "none"}, "notes_on_the_results": {"notes": ["Another cut of this face gives 0.84 J/m², as the mean of its two sides.", "Another cut of this face gives 0.91 J/m²."]}, "run_times": {"this_property": ["The learned potential PET-OMat, first guess at the structure, which DFT may not use (10 atoms): 12 s on 4 vCPUs (AMD EPYC).", "The learned potential PET-OMat, screening and relaxations of candidate slabs, 3 runs (at most 128 atoms): from 27 s (1 face) to 3.0 min (14 faces) on 16 vCPUs (AMD EPYC), summing to 3.9 min.", "r²SCAN+rVV10 relaxation in a fixed cell, 10 runs (cell with vacuum): from 24 s (40 atoms, 4 k-points, 4 steps) to 1.9 min (60 atoms, 6 k-points, 5 steps) on 16 vCPUs, summing to 8.6 min.", "r²SCAN+rVV10 single point, 16 runs: from 11 s (40 atoms, 6 k-points, cell with vacuum) to 1.7 min (60 atoms, 8 k-points, cell with vacuum) on 16 vCPUs, summing to 11 min.", "r²SCAN+rVV10 single point, 4 runs: from 13 s (10 atoms, 45 k-points) to 47 s (40 atoms, 3 k-points, cell with vacuum) on 4 vCPUs (Intel Xeon), summing to 2.4 min.", "r²SCAN+rVV10 single point with band energies, 5 runs (60 atoms, cell with vacuum): from 82 s (5 k-points, bands at 15 k-points) to 5.1 min (12 k-points, bands at 22 k-points) on 16 vCPUs (Intel Xeon), summing to 16 min.", "r²SCAN+rVV10 single point with band energies, 2 runs (10 atoms, bands at 1 k-point): 9 s (25 k-points) and 12 s (48 k-points) on 4 vCPUs (Intel Xeon).", "HSE06 single point with band energies (10 atoms, 48 k-points, bands at 1 k-point): 33 s on 16 vCPUs (AMD EPYC).", "HSE06 single point, 5 runs (40 atoms, cell with vacuum): from 30 s (3 k-points) to 2.9 min (6 k-points) on 16 vCPUs, summing to 10 min.", "Together these used 14 vCPU-hours.", "These runs were for 5 cuts of its faces together."]}}